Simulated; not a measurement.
{"formula": "SrCN2", "space_group": "R-3m", "property": "point defect", "of": {"defect": "P on N's site"}, "method": {"name": "HSE06 supercell at one k-point, with the atoms held where r²SCAN left them after a search in PBEsol, and corrected for its size", "program": "VASP 6.6.1, with our DFT code for the band gap and the permittivities, and pydefect 0.10.1 for the correction", "known_error": "This sort of defect wasn't checked systematically, but donors' levels deeper than 0.1 eV were 0.3 eV from measured ones on average, and anion vacancies' 0.5 eV; it binds localised holes less deeply than our study in r²SCAN, by up to 2 eV in the widest gaps."}, "notes": ["Charges from +4 to −2 were calculated, in a supercell of 48 atoms whose images lie 9.7 Å apart. There, at one mean-value k-point, away from Γ, VASP relaxed 17 defect structures with PBEsol, and then, with r²SCAN, the best at each charge that the defect held. A relaxation stops, often at its first step in the second functional, once it is predicted to gain under 4 meV more in the first or 8 meV in the second, and that gain is counted. One that runs out of steps may have up to 50 meV left. The size correction (after Kumagai and Oba) uses a static permittivity of 6.2 to 9.5 by axis.", "An electron that might trap itself beside it wasn't sought.", "The remaining notes are on the crystal's structure and ground state.", "The gap in r²SCAN is typically 20 to 30% too narrow, by our tests."], "caution": "Some of these results are doubtful; see the notes after them.", "structure": {"cell": {"a": 3.973, "c": 15.095}, "sites": [["Sr", "3a", 0, 0, 0], ["C", "3b", 0, 0, 0.5], ["N", "6c", 0, 0, 0.4185]], "relaxed_in": "r²SCAN", "starting_structure": "a measured one from the Crystallography Open Database"}, "values": {"stable_charges": null, "transition_levels": null}, "ground_state": {"method": "r²SCAN", "program": "our DFT code", "energy_above_hull_meV_per_atom": 0, "magnetic_order": "none"}, "notes_on_the_results": {"notes": ["VASP then ran HSE06 on four of the defect's structures and on the perfect cell, with the atoms held. Those are the states that were stable in r²SCAN or might become so, and the hybrid hasn't tested any other charge. The valence-band top is the perfect cell's highest level, moved by r²SCAN's step from its k-point to the true top, and the gap of 4.4 eV is HSE06's by our DFT code.", "Its levels in HSE06 aren't settled, since the study in r²SCAN, with self-interaction taken out, traps a hole on it, and the hybrid binds it less than that study does, and by under 0.6 eV if at all, on a structure from that study.", "Counting from the valence-band top, the study from r²SCAN's energies, in the same gap, has (+1/0) at 1.04 eV. That study's energy at a charge of +1 isn't plain r²SCAN's, whose self-interaction tends to spread a carrier. The trapped hole's energy is taken from its orbital, as calculated in the same structure without that carrier.", "These further numbers aren't settled. By HSE06's own states, at +1, 0, −1 and −2, (+1/0) lies 0.40 eV above the valence-band top.", "Another form of this crystal is 1 meV per atom lower, so this one may be unstable to a distortion that this supercell can't hold."]}, "run_times": {"this_property": ["Our DFT code, r²SCAN single point (4 atoms, 196 k-points): 4 s on 4 vCPUs (AMD EPYC).", "Our DFT code, HSE06 single point with band energies (4 atoms, 108 k-points, bands at 2 k-points): 7 s on 16 vCPUs (AMD EPYC).", "Our DFT code, r²SCAN single point with band energies (4 atoms, 320 k-points, bands at 4 k-points): 6 s on 4 vCPUs (AMD EPYC).", "Our DFT code, r²SCAN DFPT Γ-point phonons, permittivity and Born charges with their ground state (4 atoms, 196 k-points, further k-points of its own for the field's response): 16 s on 4 vCPUs (AMD EPYC).", "pydefect, finite-size charge corrections, 29 runs: 2 to 6 s each on 4 vCPUs, summing to 83 s.", "Its runs, timed or not, include those on the perfect crystal, and the semilocal search for the defect's structures."]}}